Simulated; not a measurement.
{"formula": "Tl2CuNiF6", "space_group": "P4/mmm", "property": "relaxed structure and formation energy", "method": {"name": "r²SCAN+U (U = 3 eV on Cu and 2.4 eV on Ni)", "program": "our DFT code", "known_error": "On oxides, oxysalts and halides of mono- and divalent Cu in our tests, each left out of the fit of its elements' energies, it missed measured formation enthalpies by 0.02 eV per atom on average. Its competing phases and elements may have used any of our builds. Put on one zero, their energies agreed within 0.13 meV per atom in nine of ten, but about one magnetic run in fifty ended in another state."}, "notes": ["A learned potential took the relaxation's first steps, and DFT finished it. No distortion of lower symmetry was looked for, except any that an order of spins or orbitals brings, so the crystal may be unstable against one.", "The values with spin–orbit coupling rest on a further run, with no atom moved and the spins started along c. All the others leave it out. In our tests on six compounds, our DFT code and VASP differed by 0.01 eV per atom on average in the coupling's effect on the formation energy.", "The hull is built from a list of measured and predicted phases of these elements, in the same method. Most of those were relaxed by a learned potential and then loosely by DFT, which in a few left the potential's cell as it was.", "The energies of the metals with a U, and of O₂, F₂ and Cl₂, each have a shift that is fitted to measured formation enthalpies.", "In our tests on fluorides of Cr and Co, the method favoured the metal's higher valence by about 0.2 eV per metal atom, which bears on the energy above the hull.", "A label such as F1 counts that element's sites, in the structure's order.", "The formation energy is relative to hcp Tl, Cu's fitted energy, Ni's fitted energy and F₂'s fitted energy.", "Our list of phases has no other structure of this formula, so none was compared.", "Its gap is called direct or indirect in the zone of the magnetic cell, which is twice as large as the crystal's primitive cell and folds its bands.", "In our tests on five chlorides and bromides, the gap in r²SCAN with a U was up to 1.5 eV too narrow. We have tested no fluoride, whose gap may be several eV too narrow.", "r²SCAN+U can choose the wrong magnetic order, or give one to a crystal that really has none.", "Where Cu is beyond divalent, the gap and the moments can be false: r²SCAN with a U gave both to LaCuO₃, whose films are paramagnetic metals (Wang et al., arXiv:2504.07369, 2025)."], "caution": "Some of these results are doubtful; see the notes after them.", "structure": {"cell": {"a": 4.009, "c": 8.578}, "sites": [["Tl", "2g", 0, 0, 0.2574], ["Cu", "1c", 0.5, 0.5, 0], ["Ni", "1d", 0.5, 0.5, 0.5], ["F", "2e", 0, 0.5, 0.5], ["F", "2f", 0, 0.5, 0], ["F", "2h", 0.5, 0.5, 0.2615]], "relaxed_in": "r²SCAN+U (U = 3 eV on Cu and 2.4 eV on Ni)", "before_relaxation": {"source": "a calculated one, made by putting other elements into a structure from the Materials Project or the Crystallography Open Database and relaxing it with the learned potential PET-OMat", "space_group": "P4/mmm", "cell": {"a": 4.153, "c": 8.315}, "sites": [["Tl", "2g", 0, 0, 0.2493], ["Cu", "1c", 0.5, 0.5, 0], ["Ni", "1d", 0.5, 0.5, 0.5], ["F", "2e", 0, 0.5, 0.5], ["F", "2f", 0, 0.5, 0], ["F", "2h", 0.5, 0.5, 0.2534]]}}, "values": {"formation_energy_eV_per_atom": -2.035, "energy_above_hull_meV_per_atom": 22, "band_gap_eV": 0.88, "gap_is_direct": false, "least_direct_gap_eV": 0.89, "density_g_per_cm3": 7.77, "volume_Å3_per_atom": 13.79, "magnetic_order": "antiferromagnetic", "kind_of_order_is_decided_in_this_method": true, "net_moment_μB_per_formula_unit": 0.0, "formation_energy_with_spin_orbit_eV_per_atom": -1.995, "band_gap_with_spin_orbit_eV": 0.88, "dimensions_of_bonding": 3, "is_polar": false, "nearest_neighbours_Å": {"Cu–F": 2.0, "Ni–F": 2.0, "Tl–F": 2.84}, "neighbours": {"Tl": "12 F (4 at 2.84, 4 at 2.89 and 4 at 2.98 Å) [TlF₁₂ cuboctahedron]", "Cu": "6 F (4 at 2.00 and 2 at 2.24 Å) [CuF₆ octahedron, uneven bonds]", "Ni": "6 F (4 at 2.00 and 2 at 2.05 Å) [NiF₆ octahedron]", "F1": "2 Ni at 2.00 Å (180° apart) and 4 Tl at 2.89 Å", "F2": "2 Cu at 2.00 Å (180° apart) and 4 Tl at 2.98 Å", "F3": "1 Ni at 2.05 Å, 1 Cu at 2.24 Å (Ni–F–Cu 180°) and 4 Tl at 2.84 Å"}, "shortest_distances_of_other_pairs_Å": {"Tl–Ni": 3.52, "Tl–Cu": 3.59}, "lowest_mixture_of_other_formulas": [{"formula": "TlCuF3", "space_group": "I4/mcm", "share_of_atoms": 0.5, "formation_energy_eV_per_atom": -1.937, "structure_is_from": "our own calculations"}, {"formula": "TlNiF3", "space_group": "Pm-3m", "share_of_atoms": 0.5, "formation_energy_eV_per_atom": -2.176, "structure_is_from": "the Materials Project"}], "energy_above_that_mixture_meV_per_atom": 22}, "notes_on_the_results": {"notes": ["Through its 12 F, Tl shares faces with 6 Tl, 4 Cu and 4 Ni, and corners with 12 Tl. Through its 6 F, Cu shares faces with 8 Tl, and corners with 4 Cu (Cu–F–Cu 180°) and 2 Ni. Through its 6 F, Ni shares faces with 8 Tl, and corners with 2 Cu and 4 Ni (Ni–F–Ni 180°).", "Occupations of the d shells' natural orbitals, out of 1 for each spin, with U = 3 eV on Cu and 2.4 eV on Ni: Cu, majority 1.00 × 3, 0.99 × 2 and minority 1.00 × 3, 0.99, 0.19; Ni, majority 1.00 × 3, 0.99 × 2 and minority 1.00 × 3, 0.11, 0.10.", "The electrons with a U may settle in several states, and this is the lowest that a search found in this cell."]}, "run_times": {"relaxation_and_ground_state": ["Our DFT code, r²SCAN+U single point, 16 runs: from 11 s (10 atoms, 144 k-points, light settings) to 53 s (20 atoms, 64 k-points, spin-polarised, light settings) on 4 vCPUs (Intel Xeon), summing to 8.0 min.", "Our DFT code, r²SCAN+U single point, 2 runs (spin-polarised): 21 s (40 atoms, 32 k-points, light settings) and 28 s (10 atoms, 384 k-points) on 16 vCPUs (Intel Xeon).", "Our DFT code, r²SCAN+U search for the lowest filling of the orbitals, 2 runs (spin-polarised, light settings): 19 s (20 atoms, 8 k-points) and 1.9 min (10 atoms, 16 k-points) on 4 vCPUs (Intel Xeon).", "Our DFT code, r²SCAN+U relaxation (10 atoms, 128 k-points, spin-polarised, 10 steps): 62 s on 4 vCPUs (Intel Xeon).", "Our DFT code, r²SCAN+U relaxation, 3 runs (spin-polarised): from 16 s (10 atoms, 144 k-points, 3 steps) to 24 s (10 atoms, 294 k-points, 2 steps) on 16 vCPUs, summing to 57 s.", "Our DFT code, r²SCAN+U single point with band energies, 3 runs (20 atoms, spin-polarised): from 11 s (36 k-points, bands at 12 k-points) to 48 s (150 k-points, bands at 101 k-points) on 16 vCPUs (Intel Xeon), summing to 91 s.", "Our DFT code, r²SCAN+U+SOC single point with band energies (20 atoms, 36 k-points, bands at 12 k-points): 42 s on 16 vCPUs (Intel Xeon).", "Together these used 1.8 vCPU-hours."]}}